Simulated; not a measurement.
{"formula": "Mg4NiO5", "space_group": "C2/m", "property": "phonon spectrum", "method": {"name": "harmonic phonons by finite displacements in r²SCAN+U", "program": "The DFT code for the forces and phonopy 4.13 for the interpolation, with our own scripts for the force constants and sums", "known_error": "In our tests of r²SCAN on magnetic insulators, mostly with a U, the highest optical frequency at Γ, without any longitudinal shift, was typically 1% from the measured one and at worst 35% (17 crystals), and the entropy, which lacks the spins' part, up to 22% too low (4)."}, "notes": ["The force constants are from frozen waves at 14 distinct wavevectors, on a superlattice that is at least 11 Å across.", "The LO–TO splitting is from Born charges and ε∞ found by perturbation theory with PBEsol+U, on the crystal as relaxed in PBEsol+U, with a U of 6.2 eV on Ni, so the longitudinal modes and the highest frequency are less sure than the rest.", "The optical frequencies at Γ are without the shift of the longitudinal modes.", "The sums over the modes are given whether or not the crystal survives to each temperature, and leave out anharmonicity, thermal expansion and the spins' part.", "An instability between the calculated wavevectors could be missed, as could a weak one to a uniform strain.", "The Debye temperature is that of a Debye spectrum with the same mean frequency, and can lie far from the usual one, which rests on the sound waves.", "The dispersion's lines are in the reciprocal axes of the conventional cell, and run from Γ up to the wave that doubles the primitive cell. A point with * is interpolated, which is least sure for the lowest branches, and can make a real mode imaginary. At ζ = 0 the longitudinal modes have their shift for that direction.", "Wavevectors q are in the reciprocal axes of the conventional cell.", "The remaining notes are on the crystal's structure and ground state.", "In our tests on oxides of divalent Mn or Ni, the gap in r²SCAN with a U was mostly too narrow, by up to 1.8 eV.", "r²SCAN+U can choose the wrong magnetic order, or give one to a crystal that really has none."], "caution": "The crystal's structure or ground state is in some doubt; see the notes after the results.", "values": {"has_imaginary_modes": false, "highest_frequency_cm-1": 684, "optical_frequencies_at_gamma_cm-1": [204, 237, 251, 261, 273, 277, 287, 323, 377, 381, 386, 387, 401, 404, 408, 414, 417, 422, 426, 431, 440, 450, 488, 552, 557, 576, 602], "highest_longitudinal_frequency_at_gamma_cm-1": 680, "frequencies_at_zone_boundary_cm-1": {"q = (0, 0, 1/2)": [130, 132, 148, 151, 193, 242, 246, 270, 282, 294, 304, 359, 367, 371, 374, 396, 400, 406, 410, 414, 418, 432, 478, 490, 507, 530, 531, 578, 649, 680], "q = (1, 0, 1/2)": [152, 172, 186, 195, 208, 229, 261, 263, 273, 277, 305, 316, 361, 366, 367, 382, 388, 404, 417, 424, 434, 434, 439, 444, 501, 547, 575, 580, 641, 669], "q = (1, 0, 0)": [164, 179, 202, 203, 212, 227, 242, 246, 261, 276, 325, 349, 354, 372, 380, 391, 392, 399, 403, 409, 414, 419, 430, 449, 453, 543, 605, 632, 635, 657], "q = (1/2, 1/2, 0)": [210, 213, 234, 273, 280, 295, 297, 298, 323, 343, 366, 382, 382, 405, 411, 414, 424, 433, 436, 443, 447, 457, 464, 465, 472, 533, 545, 546, 577, 587], "q = (1/2, 1/2, 1/2)": [211, 215, 238, 276, 281, 302, 304, 310, 314, 347, 349, 365, 368, 400, 411, 417, 418, 426, 434, 437, 448, 460, 477, 480, 508, 521, 537, 558, 569, 578]}, "dispersion_cm-1": {"(ζ, 0, 0)": {"ζ = 0": [0, 0, 0, 204, 238, 251, 261, 273, 277, 287, 323, 378, 381, 386, 390, 404, 408, 414, 416, 422, 425, 426, 439, 450, 488, 552, 557, 576, 602, 678], "ζ = 1/2": [103, 104, 165, 199, 225, 245, 248, 267, 274, 275, 297, 365, 375, 377, 389, 395, 396, 403, 408, 408, 423, 443, 447, 450, 463, 544, 573, 593, 633, 682], "ζ = 1": [164, 179, 202, 203, 212, 227, 242, 246, 261, 276, 325, 349, 354, 372, 380, 391, 392, 399, 403, 409, 414, 419, 430, 449, 453, 543, 605, 632, 635, 657]}, "(0, ζ, 0)": {"ζ = 0": [0, 0, 0, 204, 237, 251, 261, 273, 277, 287, 323, 377, 385, 386, 387, 401, 408, 411, 417, 422, 426, 431, 440, 450, 488, 552, 557, 576, 602, 673], "ζ = 1/2": [211, 214, 236, 276, 283, 295, 309, 313, 316, 319, 362, 372, 390, 392, 407, 411, 422, 423, 431, 449, 463, 467, 467, 473, 477, 532, 539, 560, 566, 584], "ζ = 1": [164, 179, 202, 203, 212, 227, 242, 246, 261, 276, 325, 349, 354, 372, 380, 391, 392, 399, 403, 409, 414, 419, 430, 449, 453, 543, 605, 632, 635, 657]}, "(0, 0, ζ)": {"ζ = 0": [0, 0, 0, 204, 237, 251, 262, 273, 277, 287, 323, 379, 381, 386, 391, 404, 408, 410, 414, 422, 426, 428, 439, 450, 488, 552, 557, 575, 602, 680], "ζ = 1/4*": [73, 73, 117, 187, 201, 245, 252, 281, 291, 293, 322, 347, 372, 385, 392, 393, 405, 407, 409, 412, 421, 431, 447, 487, 504, 527, 553, 572, 628, 681], "ζ = 1/2": [130, 132, 148, 151, 193, 242, 246, 270, 282, 294, 304, 359, 367, 371, 374, 396, 400, 406, 410, 414, 418, 432, 478, 490, 507, 530, 531, 578, 649, 680]}}, "density_of_states": {"bin_width_cm-1": 40, "percent_of_modes": [0, 0, 1, 2, 4, 7, 8, 10, 6, 15, 18, 11, 4, 6, 5, 3, 2, 0]}, "mean_frequency_cm-1": 387, "mean_frequency_by_element_cm-1": {"Mg": 351, "Ni": 230, "O": 447}, "debye_temperature_of_the_mean_frequency_K": 742, "widest_gap_cm-1": 0, "zero_point_energy_meV_per_atom": 72.0, "vibrational_free_energy_meV_per_atom": {"50 K": 72, "100 K": 72, "200 K": 67, "298 K": 55, "600 K": -15, "1000 K": -163}, "vibrational_entropy_J_per_K_mol_atoms": {"50 K": 0.2, "100 K": 1.7, "200 K": 7.8, "298 K": 14.4, "600 K": 29.2, "1000 K": 41.4}, "isochoric_heat_capacity_J_per_K_mol_atoms": {"50 K": 0.6, "100 K": 4.6, "200 K": 13.8, "298 K": 18.6, "600 K": 23.1, "1000 K": 24.3}, "isochoric_specific_heat_at_298_K_J_per_g_K": 0.789, "mean_on_site_force_constant_N_per_m": {"Mg": 191, "Ni": 206, "O": 198}, "rms_displacement_along_one_axis_at_298_K_Å": {"Mg": 0.063, "Ni": 0.058, "O": 0.063}, "rms_displacement_along_one_axis_at_0_K_Å": {"Mg": 0.047, "Ni": 0.037, "O": 0.051}, "rms_displacement_by_axis_at_298_K_Å": {"Mg": {"a": 0.063, "b": 0.062, "c": 0.063}, "Ni": {"a": 0.058, "b": 0.058, "c": 0.058}, "O": {"a": 0.063, "b": 0.063, "c": 0.063}}}, "structure": {"cell": {"a": 9.839, "b": 2.972, "c": 7.266, "beta": 119.47}, "sites": [["Mg", "4i", 0.202, 0, 0.8004], ["Mg", "4i", 0.4017, 0, 0.6031], ["Ni", "2a", 0, 0, 0], ["O", "2c", 0, 0, 0.5], ["O", "4i", 0.2006, 0, 0.3014], ["O", "4i", 0.3985, 0, 0.1004]], "relaxed_in": "r²SCAN+U (U = 2.4 eV on Ni)", "starting_structure": "a calculated one from the Alexandria database"}, "ground_state": {"method": "r²SCAN+U", "program": "dft", "energy_above_hull_meV_per_atom": 6, "magnetic_order": "ferromagnetic", "kind_of_order_is_decided_in_this_method": false}, "notes_on_the_results": {"notes": ["The zone's boundary is listed only where a wave doubles the cell. The softest mode there has 60% of its kinetic energy on Ni, 22% on O and 19% on Mg, and moves the atoms mostly along b. Ni moves furthest.", "The spectrum has no gap wider than 6 cm⁻¹.", "The forces are those of its calculated ferromagnetic order at 0 K.", "The remaining notes are on the crystal's structure and ground state.", "The magnetic order is undecided, since the lowest states are too close to rank with confidence.", "The gap depends on the order: in r²SCAN+U and on the same k-points, another state, with opposed spins and no net moment, has a gap that is 0.05 eV wider."]}, "run_times": {"this_property": ["r²SCAN+U single point (10 atoms, 192 k-points, spin-polarised): 15 s on 4 vCPUs (AMD EPYC).", "r²SCAN+U single point, 186 runs (spin-polarised): from 9 s (10 atoms, 192 k-points) to 65 s (40 atoms, 48 k-points) on 16 vCPUs (AMD EPYC), summing to 1.8 h.", "PBEsol+U single point, 2 runs (10 atoms, spin-polarised): 9 s (108 k-points) and 18 s (432 k-points) on 4 vCPUs (AMD EPYC).", "PBEsol+U relaxation (10 atoms, 108 k-points, spin-polarised, 5 steps): 13 s on 4 vCPUs (AMD EPYC).", "PBEsol+U single point with band energies, 2 runs (10 atoms, 432 k-points, spin-polarised): 8 s (bands at 57 k-points) and 12 s (bands at 219 k-points) on 16 vCPUs (AMD EPYC).", "PBEsol+U single point with band energies (10 atoms, 432 k-points, bands at 15 k-points, spin-polarised): 16 s on 4 vCPUs (AMD EPYC).", "PBEsol+U DFPT permittivity and Born charges with their ground state (10 atoms, 108 k-points, 160-point k-mesh for the field's response in a reduced basis, 672-point k-mesh for the sum of the electric susceptibility, spin-polarised): 96 s on 16 vCPUs (AMD EPYC).", "phonopy, phonon spectrum and thermal properties from given force constants (10 atoms): 5 s on 4 vCPUs (AMD EPYC).", "phonopy, phonon density of states from given force constants (10 atoms): 3 s on 4 vCPUs (AMD EPYC).", "phonopy, phonon dispersion from given force constants (10 atoms): 2 s on 4 vCPUs (AMD EPYC).", "Together these used 30 vCPU-hours."]}}